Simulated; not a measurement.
{"step": "CH2OH* → CHOH* + H*", "face": "hexagonal MoSi₂(10-11)", "about": "Part of a network of reactions for the thermal atomic layer deposition of MoSi2 on itself. The slab was cut from the crystal at rev-vdW-DF2's lattice (a = 4.612, c = 6.600 Å), and is 6.8 Å thick, with its lowest 45% of atoms held and Si outermost. In rev-vdW-DF2 it had the lowest surface energy, by only 0.7%, of 24 endings of 6 low-index faces that aren't polar, each in its smallest cell, at chemical potentials midway between those of the film's equilibria with its two neighbouring solids. In rev-vdW-DF2's tests of this slab with Cl, CO and an adatom, a finer k-mesh than the energies' moved an energy of adsorption by up to 0.02 eV (1.5%), a wider cell (where the site was the same) by 0.02 eV (1.3%), and more held layers by 0.03 eV (2.0%), where the percentages are of those energies' mean size. The solid MoSi2 of a cycle's reactions is the usual form, against which this one's static energy is +0.028 eV an atom in rev-vdW-DF2. The film is taken to be this form of the crystal, though it may grow in another, or be amorphous.", "method": "Plane-wave PAW DFT in our DFT code. rev-vdW-DF2 made the structures and vibrations, from starts that learned potentials proposed, and r²SCAN+rVV10, optB88-vdW and RPBE are single points on those structures. optB88-vdW is close kin to rev-vdW-DF2, so their agreement shows little, and RPBE has no dispersion, so it binds large fragments too weakly. A star marks what is adsorbed. Each fragment is alone in its cell on a clean face, where a film that grows is crowded and rough. Energies are electronic, with no zero-point energy unless they say so. The slab is Mo18Si42, with its lowest 27 atoms held, in a cell of 1.07 nm² by 22.5 Å, with a dipole correction. Its k-mesh is 2×2 shifted for structures and 3×3 for energies, which are extrapolated from a Gaussian smearing of 0.2 eV. Each energy had a search for lower electronic states. rev-vdW-DF2's also tested for a magnet, and the other methods have spin only where it found one. Wavenumbers are with the slab held still, so by the reduced mass the stretch of a bond to one of its atoms is too low, by up to about half where that atom is much the lighter. Reactants and products are each at their lowest found, and apart, from runs that aren't among those timed here. Atoms count as bonded within 1.22 times the sum of their covalent radii plus 0.1 Å, and hollows of different stacking aren't told apart.", "search": "The learned potential PET-MAD began 18 scans and 40 guesses with the bonds half made, and refined the lowest, which it also tried at 24 other places. Another learned potential climbed from 32 copies of the lowest tops. DFT tried 3 of the lowest paths, and a lower one may exist. Moves between sites and conformers are taken to be faster than the step. One calculator jumped between all these structures, which is the likely cause of any warning on its trajectory's energy.", "known_errors": ["Against 15 barriers of small molecules on Ru, Rh, Ir and NiAl, derived from measurements (three are those of functionals that match molecular beams, one of them RPBE), the mean absolute error was 0.41 eV (46% of the mean size) in rev-vdW-DF2, 0.50 (55%) in r²SCAN+rVV10, 0.35 (39%) in optB88-vdW and 0.16 (18%) in RPBE. On average rev-vdW-DF2 put the 7 from the gas 0.56 eV (77%) too low, the 5 splittings on the surface 0.29 eV (31%) too low and the 3 recombinations 0.28 eV (22%) too high. In rev-vdW-DF2, 29 differences between them of over 0.2 eV (0.87 on average) were 58% off, and 86% had the right sign. So rev-vdW-DF2 missed our pass mark (0.2 eV and 25%, with differences under 50% off and 85% right in sign). RPBE met it. Trends between faces are barely tested. No measured case had a halogen, a precursor or a large ligand, or was on Mo or a silicide.", "A random 162 steps were searched again on PET-MAD alone, about three times as hard and from another seed. In rev-vdW-DF2 its top was over 0.1 eV lower (about 14% of a typical barrier) in 24, and that much higher in 11. Only 10 of the lower ones were converged saddles that lead to the products, and those were at most 0.5 eV lower.", "As a test of the program alone, VASP made r²SCAN+rVV10 single points on the same structures for 1099 steps of smaller fragments without spin. Its barriers differed from our DFT code's by a mean 0.004 eV (0.6% of their mean size), and by at most 0.03."], "outcome": "The top is a saddle that was converged on DFT's forces, with a negative curvature along its mode. DFT relaxations from its two sides gave the structures before and after it. Those could stop at 0.05 eV/Å, so either may be a shelf and no true minimum.", "top_above_the_reactants_eV": {"rev-vdW-DF2": 0.96, "r²SCAN+rVV10": 1.11, "optB88-vdW": 1.05, "RPBE": 0.92, "range": "0.19 eV, 19% of their mean size (0.15 eV without RPBE)"}, "reaction_energy_eV": {"rev-vdW-DF2": 0.09, "r²SCAN+rVV10": 0.11, "optB88-vdW": 0.14, "RPBE": -0.05, "range": "0.19 eV, of values near zero (0.05 eV without RPBE)", "signs": "differ, but only by RPBE's"}, "rates": {"about": "By transition-state theory, at kT/h over the highest in free energy of the top and the two sides, with no tunnelling, diffusion or count of equivalent paths. Where two fragments meet, a constant is per site, and is to be multiplied by both coverages. The adsorbate's atoms vibrate harmonically on a rigid slab, with imaginary modes and those under 50 cm⁻¹ raised to that, which understates the entropy of what is loosely bound.", "°C": [200, 300, 400], "forward": {"rev-vdW-DF2_zero_point_change_to_the_top_eV": -0.18, "rev-vdW-DF2_prefactor_over_the_top_at_300_°C_per_s": "2.0e+13", "log10_rate_constant_per_s": {"rev-vdW-DF2": [4.9, 6.4, 7.5], "r²SCAN+rVV10": [3.3, 5.1, 6.4], "optB88-vdW": [3.9, 5.6, 6.8], "RPBE": [5.3, 6.8, 7.8], "range": [2.0, 1.7, 1.4], "range_without_RPBE": [1.6, 1.3, 1.1]}}, "backward": {"rev-vdW-DF2_zero_point_change_to_the_top_eV": -0.05, "rev-vdW-DF2_prefactor_over_the_top_at_300_°C_per_s": "1.2e+13", "log10_rate_constant_per_s": {"rev-vdW-DF2": [4.2, 5.8, 6.9], "r²SCAN+rVV10": [2.9, 4.7, 6.0], "optB88-vdW": [3.8, 5.5, 6.7], "RPBE": [3.2, 5.0, 6.2], "range": [1.3, 1.1, 0.9], "range_without_RPBE": [1.3, 1.1, 0.9]}}}, "in_rev-vdW-DF2": {"apart": {"CH2OH*": "C to 1 Si; O to 1 Mo", "CHOH*": "C to 2 Si", "H*": "H to 1 Mo and 1 Si"}, "along_the_path": {"before": {"eV_against_the_top_on_the_structures_mesh": -0.56, "parting_C1–H2_Å": 1.15, "bonded": "C to 1 Si; H to 1 Mo"}, "top": {"eV_against_the_top_on_the_structures_mesh": 0.0, "parting_C1–H2_Å": 1.7, "bonded": "C to 1 Mo and 1 Si; H to 1 Mo"}, "after": {"eV_against_the_top_on_the_structures_mesh": -0.34, "parting_C1–H2_Å": 2.37, "bonded": "C to 1 Mo and 1 Si; H to 1 Mo and 1 Si"}}, "at_the_top": {"bonds_to_the_slab_Å": {"C1–Si(s)": [1.95], "C1–Mo(s)": [2.39], "H2–Mo(s)": [1.78]}, "own_bonds_Å": {"C1–H3": 1.1, "C1–O4": 1.39, "O4–H5": 0.98}, "bader_charge_e": -0.87, "bader_charges_e": {"C1": -0.24, "H2": -0.18, "H3": 0.05, "O4": -1.05, "H5": 0.54}, "work_function_eV": {"clean": 5.07, "with_it": 5.03}, "d_band_centre_of_the_bonded_atoms_when_clean_eV": -0.1, "largest_move_of_a_slab_atom_Å": 0.38, "wavenumbers_cm-1": "822i 105 165 277 338 369 492 551 990 1028 1160 1340 1683 2948 3537", "structure_Å": "C1 0.00 0.00 0.96; H2 1.56 0.39 0.42; H3 0.48 -0.91 1.37; O4 -0.11 0.90 2.01; H5 -0.53 1.72 1.68; Mo(s) 0.81 0.83 -1.13; Si(s) -1.62 -0.60 0.07"}}, "doubts": ["Some of these results are doubtful; see the notes after them."], "notes_on_the_results": {"doubts": ["CH2OH* moves an atom of the slab by 0.88 Å, so it doesn't simply lie on the face as that was cut."]}, "run_times": ["a search for a fragment's poses with the learned potential PET-MAD (65 atoms): 226 s on 16 vCPUs (AMD EPYC).", "a search for a step's saddles with the learned potential PET-MAD (65 atoms): 979 s on 16 vCPUs (Intel Xeon).", "rev-vdW-DF2 search for a saddle and its ends in our DFT code, with the learned potential PET-MAD choosing the steps, 2 runs (65 atoms): 152 to 301 s each on 16 vCPUs (AMD EPYC).", "rev-vdW-DF2 relaxation of a slab in our DFT code (60 atoms): 35 s on 16 vCPUs (Intel Xeon).", "rev-vdW-DF2 single point on a slab in our DFT code, with a search for lower electronic states, 3 runs (60 to 65 atoms): 17 to 202 s each on 16 vCPUs (AMD EPYC, Intel Xeon).", "r²SCAN+rVV10 single point on a slab in our DFT code, with a search for lower electronic states, 2 runs (60 to 65 atoms): 61 to 117 s each on 16 vCPUs (AMD EPYC).", "optB88-vdW single point on a slab in our DFT code, with a search for lower electronic states, 2 runs (60 to 65 atoms): 29 to 101 s each on 16 vCPUs (AMD EPYC, Intel Xeon).", "RPBE single point on a slab in our DFT code, with a search for lower electronic states, 2 runs (60 to 65 atoms): 21 to 34 s each on 16 vCPUs (AMD EPYC, Intel Xeon).", "searches for saddles and their ends with a learned potential, and not DFT (65 atoms): 20 s on one shared H100.", "rev-vdW-DF2 force constants of an adsorbate by finite differences in our DFT code (65 atoms): 232 s on 16 vCPUs (AMD EPYC)."]}